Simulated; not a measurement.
{"material": "amorphous SiO₂/largely crystalline HfO₂ with an oxide layer of 75% Gd and 25% Zr", "family": "dipole layers between amorphous silica and largely crystalline hafnia", "design": {"dopant": "Zr", "codopant": "Gd", "share": 75}, "added_cations_1e14_per_cm2": {"Gd": 5.44, "Zr": 1.81}, "method": "Learned potentials made this structure. NEP89 quenched the two films, and PET-MAD relaxed them, and then, with every mass set to 25 u, melted the middle of the stack at 5000 K, held it at 3200 K for 4.5 ps, cooled it to 1400 K in 9 ps and then to 100 K, and relaxed it. r²SCAN in VASP at 420 eV (PAW, Γ point, dipole correction) then relaxed it for up to 12 steps, towards 0.12 eV/Å. Atoms tagged 0 stayed where the potentials put them, and those tagged 2 moved as one body. A threshold shift is the vacuum step of a blank, which is the same stack with a layer of HfO₂, less this stack's. The learned potential is poor for open 4f shells, so it melted Y in place of Gd, and only the DFT relaxation tells the two apart. There Gd is trivalent, with its 4f electrons held in the core, so their levels are left out of the gap. Our DFT code has no PAW file of Eu, Gd or Yb with 4f in the core, so VASP calculated these cells. The undoped ones are our DFT code's.", "check_against_measurements": "This method missed its check: for six elements, differences between mean shifts were 0.32 V off, where 0.25 was allowed and predicting no change gives 0.44. That supports a large change's direction, and not its size. The other quantities are unchecked. Measured with Gd alone, in other stacks: about −0.35 V from a cap of unknown dose, though +0.11 V without the gate's silicon overlayer (Caraveo-Frescas et al., Applied Physics Letters, 2012). No measured shift was compared for Zr.", "limits": "There is no silicon channel, gate metal or fixed charge, and the layer was put at the interface by hand. The potentials have no explicit long-range electrostatics. PET-MAD's energies favour large dipoles more than r²SCAN's do, so it probably exaggerates differences between layers. The slab's free faces can set its gap. The melt's height is fixed by an assumed volume for each oxide, which the added thickness mostly repeats.", "note": "This is one small glass. Its step scatters from glass to glass by 0.6 to 1.2 V, depending on the layer, so only the mean of many is a prediction. A state's shares are of its weight inside VASP's PAW spheres, and another division would give other shares.", "zero_of_the_shifts": "The blank only adds HfO₂ to HfO₂, which should shift nothing, yet its vacuum step lies 0.26 ± 0.05 V from that of the stack with no layer, for an unknown cause. So the zero of these shifts is unsure by about that much, and those from the blank were mostly more negative than the measured ones. This layer's mean shift is negative from the blank and positive from the stack with no layer, so the calculation doesn't show which way it moves a threshold.", "threshold_shift_of_all_cells_V": {"mean": -0.244, "standard_error": 0.07, "cells": 128, "mean_from_the_stack_with_no_layer": 0.021}, "r2SCAN": {"vacuum_step_hafnia_less_silica_eV": -1.747, "slab_gap_eV": 3.988, "highest_filled_state_shares": {"O": 0.95, "Si": 0.01, "Hf": 0.0, "Gd": 0.04, "Zr": 0.0}, "lowest_empty_state_shares": {"O": 0.22, "Si": 0.01, "Hf": 0.52, "Gd": 0.14, "Zr": 0.11}, "threshold_shift_V": 0.285, "largest_force_left_eV_per_angstrom": 0.334, "dopants": {"Gd": {"effective_coordination_number": 5.4, "oxygen_bond_angstrom": 2.296, "share_of_its_oxygens_on_Si": 0.54, "share_of_its_oxygens_on_Hf": 0.42}, "Zr": {"effective_coordination_number": 4.97, "oxygen_bond_angstrom": 2.092, "share_of_its_oxygens_on_Si": 0.44, "share_of_its_oxygens_on_Hf": 0.33}}, "Si_O_Si_bridges": 40, "oxygens_on_one_Si": 16, "O_O_bonds": 0}, "structure_from_the_learned_potentials": {"cell_angstrom": [10.5, 10.5, 29.0], "elements": "O Si O O O O O O O O O O O Si Si Si O O Si Si O O O O Si Si O Si Si O Si O Si O O O O Si O Si Si O O O Si O O O O O Si O O O O O O O Si O Si O Si O O Si Si Si Si O O O Hf O O Hf Hf O O O O O O O O O O O O Hf O O O Hf O Hf O O O O O O Hf O Hf O O Hf Hf Hf O O Hf O O O Hf Hf O O O O Hf O Hf Hf O Hf O Hf O Hf O O Hf Hf O O O Hf O O O Hf O Gd Gd O O O O O Zr O O Gd Gd O Gd O Zr Gd O O O", "tags": "011001110001000011001101111100011001001110000010100101100001111000110011111211222221112122211112112122211122112122221122112121221122211222111212111111111111111111111", "positions_angstrom": [[9.02, 7.674, 6.196], [9.72, 10.346, 13.252], [3.338, 6.654, 10.806], [6.569, 7.898, 8.806], [5.704, 0.952, 7.848], [5.454, 4.614, 14.808], [3.757, 6.429, 15.994], [2.449, 1.884, 9.772], [7.184, 9.766, 6.258], [5.627, 4.313, 5.63], [6.888, 3.154, 7.515], [1.355, 2.995, 11.951], [9.786, 10.264, 6.156], [10.114, 6.482, 6.534], [3.222, 9.884, 6.476], [6.782, 3.162, 5.887], [0.162, 9.572, 12.16], [2.496, 8.444, 12.488], [4.653, 4.762, 6.896], [9.652, 3.538, 6.171], [5.675, 5.61, 10.433], [0.91, 7.337, 10.701], [3.261, 10.345, 8.028], [5.806, 2.856, 9.868], [3.961, 5.389, 14.799], [2.002, 6.341, 9.929], [1.961, 9.805, 10.284], [1.304, 8.774, 11.363], [9.175, 4.836, 8.793], [6.327, 1.685, 5.396], [5.993, 0.391, 6.324], [7.118, 10.157, 10.259], [7.055, 5.165, 14.684], [0.166, 2.249, 6.029], [3.303, 5.57, 6.471], [3.887, 6.161, 19.566], [5.41, 5.811, 7.862], [2.508, 6.942, 6.888], [7.798, 3.766, 14.166], [5.339, 4.053, 10.893], [7.753, 8.808, 9.528], [2.224, 7.022, 8.481], [3.272, 8.268, 6.396], [9.987, 6.098, 8.126], [8.67, 9.215, 6.687], [1.891, 0.118, 5.855], [8.25, 7.898, 10.746], [4.352, 3.371, 7.732], [8.882, 6.664, 18.218], [10.084, 5.055, 5.724], [0.534, 0.724, 6.559], [9.64, 4.36, 10.262], [1.067, 7.062, 6.177], [7.276, 6.27, 13.567], [6.056, 3.721, 12.276], [8.748, 9.251, 8.308], [8.274, 3.358, 5.315], [9.363, 3.619, 7.754], [5.638, 2.512, 8.321], [3.765, 3.762, 11.134], [7.337, 0.584, 11.578], [3.807, 6.183, 13.365], [7.51, 6.923, 17.289], [4.597, 10.316, 5.756], [0.81, 0.624, 8.188], [6.348, 6.304, 9.062], [2.294, 3.306, 10.642], [3.719, 7.306, 12.218], [2.168, 0.381, 9.078], [7.698, 5.417, 9.057], [5.921, 0.784, 12.393], [1.798, 4.72, 9.879], [0.301, 7.748, 18.378], [8.186, 10.079, 12.661], [7.49, 9.007, 20.005], [2.207, 0.841, 23.252], [2.294, 10.266, 19.519], [0.5, 7.667, 16.227], [3.956, 7.24, 23.684], [3.956, 10.047, 23.625], [7.454, 10.049, 23.632], [7.457, 1.99, 23.683], [3.956, 4.798, 23.63], [4.095, 0.938, 19.756], [2.369, 1.171, 17.904], [4.063, 1.868, 14.007], [9.196, 4.844, 21.676], [5.284, 9.487, 14.864], [9.205, 7.566, 21.869], [9.205, 0.844, 23.255], [5.704, 10.092, 21.671], [2.363, 3.692, 17.978], [10.332, 4.305, 17.678], [5.737, 10.06, 19.579], [0.452, 8.931, 20.041], [2.206, 6.092, 23.257], [7.468, 8.394, 16.612], [7.238, 0.963, 19.684], [9.195, 10.093, 21.671], [9.168, 1.81, 18.515], [7.454, 4.8, 23.638], [5.705, 4.844, 21.676], [5.707, 0.843, 23.256], [5.725, 1.284, 17.504], [5.556, 5.1, 19.563], [3.924, 8.896, 20.007], [3.956, 1.988, 23.682], [0.457, 3.429, 22.157], [0.646, 2.331, 18.215], [2.16, 5.057, 19.541], [2.204, 4.84, 21.674], [6.238, 6.567, 18.285], [3.958, 8.678, 22.154], [2.207, 2.313, 21.865], [5.706, 7.565, 21.871], [2.203, 10.089, 21.669], [0.69, 9.739, 16.079], [9.465, 4.925, 19.415], [0.454, 10.048, 23.622], [0.457, 7.24, 23.682], [9.838, 9.608, 17.804], [0.501, 3.628, 20.014], [0.457, 8.677, 22.153], [0.605, 0.932, 19.742], [7.456, 3.434, 22.16], [9.197, 10.481, 19.561], [7.458, 7.242, 23.685], [3.957, 3.429, 22.156], [0.364, 6.226, 19.887], [7.21, 2.509, 18.339], [0.458, 1.989, 23.682], [9.205, 6.094, 23.26], [5.708, 2.316, 21.871], [1.869, 6.384, 17.995], [6.407, 10.075, 16.263], [5.707, 6.093, 23.26], [9.206, 2.317, 21.869], [0.455, 4.798, 23.628], [2.012, 9.046, 17.873], [3.975, 2.358, 18.379], [3.914, 3.656, 20.046], [2.206, 7.563, 21.867], [8.0, 3.256, 16.741], [7.456, 8.682, 22.157], [5.514, 3.757, 18.109], [1.742, 2.344, 14.229], [1.116, 5.397, 16.149], [10.036, 1.437, 13.446], [2.038, 0.003, 14.722], [5.275, 9.296, 17.758], [7.521, 4.046, 19.805], [8.187, 1.904, 11.461], [5.96, 2.389, 13.75], [7.518, 5.792, 16.104], [2.735, 4.31, 14.921], [3.915, 10.179, 13.482], [9.564, 3.403, 12.1], [9.747, 9.665, 14.698], [7.118, 8.031, 12.525], [0.246, 1.531, 16.26], [9.07, 2.452, 15.374], [3.861, 7.603, 17.869], [7.246, 1.214, 15.043], [0.006, 3.795, 14.648], [4.98, 8.305, 12.24]]}, "structure_after_r2SCAN": {"cell_angstrom": [10.5, 10.5, 29.0], "elements": "O Si O O O O O O O O O O O Si Si Si O O Si Si O O O O Si Si O Si Si O Si O Si O O O O Si O Si Si O O O Si O O O O O Si O O O O O O O Si O Si O Si O O Si Si Si Si O O O Hf O O Hf Hf O O O O O O O O O O O O Hf O O O Hf O Hf O O O O O O Hf O Hf O O Hf Hf Hf O O Hf O O O Hf Hf O O O O Hf O Hf Hf O Hf O Hf O Hf O O Hf Hf O O O Hf O O O Hf O Gd Gd O O O O O Zr O O Gd Gd O Gd O Zr Gd O O O", "tags": "011001110001000011001101111100011001001110000010100101100001111000110011111211222221112122211112112122211122112122221122112121221122211222111212111111111111111111111", "positions_angstrom": [[9.02, 7.674, 6.196], [9.923, 10.389, 13.2], [3.45, 6.62, 10.675], [6.569, 7.898, 8.806], [5.704, 0.952, 7.848], [5.869, 4.613, 14.719], [4.222, 6.497, 15.722], [2.509, 1.88, 9.727], [7.184, 9.766, 6.258], [5.627, 4.313, 5.63], [6.888, 3.154, 7.515], [1.489, 2.99, 11.909], [9.786, 10.264, 6.156], [10.114, 6.482, 6.534], [3.222, 9.884, 6.476], [6.782, 3.162, 5.887], [0.36, 9.512, 12.205], [2.73, 8.368, 12.426], [4.653, 4.762, 6.896], [9.652, 3.538, 6.171], [5.713, 5.587, 10.432], [1.016, 7.291, 10.754], [3.261, 10.345, 8.028], [5.842, 2.83, 9.865], [4.388, 5.387, 14.589], [2.057, 6.311, 9.905], [2.039, 9.799, 10.286], [1.476, 8.729, 11.376], [9.175, 4.836, 8.793], [6.327, 1.685, 5.396], [5.993, 0.391, 6.324], [7.216, 10.22, 10.194], [7.471, 5.109, 14.5], [0.166, 2.249, 6.029], [3.303, 5.57, 6.471], [4.39, 6.148, 19.284], [5.41, 5.811, 7.862], [2.508, 6.942, 6.888], [8.17, 3.683, 14.014], [5.418, 4.036, 10.894], [7.762, 8.807, 9.524], [2.224, 7.022, 8.481], [3.272, 8.268, 6.396], [9.987, 6.098, 8.126], [8.67, 9.215, 6.687], [1.891, 0.118, 5.855], [8.274, 7.942, 10.762], [4.352, 3.371, 7.732], [9.416, 6.638, 17.963], [10.084, 5.055, 5.724], [0.534, 0.724, 6.559], [9.717, 4.41, 10.236], [1.067, 7.062, 6.177], [7.671, 6.134, 13.306], [6.168, 3.705, 12.258], [8.748, 9.251, 8.308], [8.274, 3.358, 5.315], [9.363, 3.619, 7.754], [5.638, 2.512, 8.321], [3.846, 3.73, 11.138], [7.521, 0.613, 11.502], [4.256, 6.135, 13.136], [8.04, 6.907, 17.057], [4.597, 10.316, 5.756], [0.81, 0.624, 8.188], [6.348, 6.304, 9.062], [2.39, 3.297, 10.592], [3.963, 7.273, 12.031], [2.168, 0.381, 9.078], [7.698, 5.417, 9.057], [6.126, 0.78, 12.355], [1.882, 4.691, 9.834], [0.814, 7.74, 18.147], [8.418, 10.144, 12.571], [7.992, 9.062, 19.668], [2.726, 0.86, 22.944], [2.772, 10.273, 19.257], [0.944, 7.673, 15.971], [4.475, 7.259, 23.375], [4.475, 10.066, 23.316], [7.974, 10.068, 23.324], [7.977, 2.009, 23.374], [4.476, 4.816, 23.321], [4.567, 0.972, 19.548], [2.868, 1.171, 17.696], [4.463, 1.8, 14.126], [9.716, 4.863, 21.368], [5.977, 9.342, 14.503], [9.724, 7.584, 21.56], [9.725, 0.862, 22.946], [6.224, 10.111, 21.362], [2.846, 3.676, 17.737], [10.783, 4.244, 17.437], [6.236, 10.179, 19.262], [1.01, 8.93, 19.768], [2.726, 6.11, 22.948], [8.017, 8.378, 16.393], [7.817, 1.043, 19.546], [9.715, 10.111, 21.362], [9.613, 1.675, 17.955], [7.974, 4.818, 23.329], [6.225, 4.862, 21.367], [6.227, 0.861, 22.948], [6.252, 1.189, 17.465], [6.052, 5.093, 19.277], [4.443, 8.95, 19.706], [4.475, 2.007, 23.374], [0.976, 3.447, 21.848], [1.142, 2.319, 17.96], [2.662, 5.06, 19.255], [2.723, 4.858, 21.366], [6.774, 6.546, 18.047], [4.478, 8.696, 21.845], [2.726, 2.332, 21.556], [6.226, 7.584, 21.562], [2.723, 10.107, 21.361], [1.087, 9.696, 15.86], [9.965, 4.941, 19.165], [0.973, 10.066, 23.314], [0.976, 7.259, 23.374], [10.316, 9.554, 17.579], [0.989, 3.624, 19.73], [0.976, 8.696, 21.844], [1.035, 0.937, 19.448], [7.976, 3.452, 21.851], [9.65, 10.478, 19.27], [7.977, 7.26, 23.376], [4.476, 3.447, 21.848], [0.877, 6.218, 19.624], [7.699, 2.514, 18.118], [0.977, 2.007, 23.373], [9.724, 6.113, 22.951], [6.228, 2.334, 21.562], [2.34, 6.375, 17.728], [6.953, 9.999, 16.015], [6.227, 6.112, 22.952], [9.726, 2.335, 21.56], [0.974, 4.817, 23.319], [2.482, 9.056, 17.603], [4.457, 2.364, 18.162], [4.412, 3.674, 19.772], [2.726, 7.581, 21.558], [8.354, 3.441, 16.563], [7.975, 8.701, 21.848], [5.984, 3.73, 17.856], [2.088, 2.317, 14.096], [1.479, 5.418, 15.861], [10.273, 1.463, 13.369], [2.398, -0.09, 14.503], [5.789, 9.292, 17.462], [8.033, 4.052, 19.536], [8.309, 1.97, 11.424], [6.312, 2.365, 13.704], [8.022, 5.843, 15.83], [3.146, 4.332, 14.708], [4.318, 10.122, 13.35], [9.707, 3.476, 12.113], [9.97, 9.759, 14.678], [7.275, 8.091, 12.656], [0.835, 1.575, 16.001], [9.498, 2.455, 15.367], [4.336, 7.623, 17.626], [7.668, 1.22, 15.007], [0.339, 3.824, 14.543], [5.188, 8.316, 11.977]]}, "run_times": ["melt and quench of 2 cells with the learned potential PET-MAD, 64 runs (165 atoms): 2,067 to 12,737 s each on 4 vCPUs (AMD EPYC, Intel Xeon).", "r²SCAN relaxation in VASP, 128 runs (165 atoms): 1,001 to 4,158 s each on 16 vCPUs (AMD EPYC, Intel Xeon).", "HSE06 single point in VASP, 4 runs (165 atoms): 1,374 to 1,859 s each on 16 vCPUs (AMD EPYC, Intel Xeon)."]}